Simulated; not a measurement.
{"formula": "CaNiSi2O6", "space_group": "C2/c", "property": "electric field gradients and quadrupole couplings", "method": {"name": "r²SCAN+U (U = 2.4 eV on Ni)", "program": "our DFT code", "known_error": "In our tests on 74 crystals, none a known magnet or with a U, 83 quadrupole couplings lay typically 10% from the measured ones, but small ones can be far off, and in four salts with nearly degenerate d orbitals Fe's Mössbauer splittings were mostly 1.6 to 3 times too large."}, "notes": ["The gradients are for atoms at rest. Vzz is the tensor's principal value of largest size. A coupling is the size of eQVzz/h, for the isotope's tabulated quadrupole moment Q (Stone, IAEA, INDC(NDS)-0833, 2021). A site's number counts its element's sites in the structure's order.", "The gradient at Ni is less sure than the known error says. In our repeats of gradients over 0.3 × 10²¹ V/m² that passed our other checks, our DFT code's and VASP's sizes differed by over a quarter at 17 of 48 sites of Ni and 12 of 44 of Ir, against 4% of all others.", "The gradients are those of the magnetic state, whose order, uneven filling of the orbitals or slight distortion can give a site a gradient or an asymmetry that the structure's symmetry forbids. Where it makes a site's atoms differ, the largest is given. An NQR line leaves out the hyperfine field of that order, which would split it.", "The remaining notes are on the crystal's structure and ground state.", "In our tests on oxides of divalent Mn or Ni, the gap in r²SCAN with a U was mostly too narrow, by up to 1.8 eV.", "r²SCAN+U can choose the wrong magnetic order, or give one to a crystal that really has none."], "structure": {"cell": {"a": 9.764, "b": 8.89, "c": 5.24, "beta": 105.92}, "sites": [["Ca", "4e", 0, 0.2024, 0.25], ["Ni", "4e", 0, 0.5908, 0.25], ["Si", "8f", 0.2128, 0.0931, 0.7719], ["O", "8f", 0.1161, 0.413, 0.143], ["O", "8f", 0.1396, 0.2511, 0.6799], ["O", "8f", 0.1486, 0.0187, 0.0067]], "relaxed_in": "r²SCAN+U (U = 2.4 eV on Ni)", "starting_structure": "a measured one from the Crystallography Open Database"}, "values": {"sites": {"Ca": {"Vzz_1e21_V_per_m2": 4.05, "asymmetry": 0.73, "isotope": "43Ca", "quadrupole_coupling_size_MHz": 3.99, "highest_NQR_line_MHz": 0.807}, "Ni": {"Vzz_1e21_V_per_m2": -0.87, "asymmetry": 0.11, "isotope": "61Ni", "quadrupole_coupling_size_MHz": 3.42, "highest_NQR_line_MHz": 1.71}, "Si": {"Vzz_1e21_V_per_m2": -4.49, "asymmetry": 0.51}, "O1": {"Vzz_1e21_V_per_m2": 4.98, "asymmetry": 0.6, "Vzz_axis": "towards a neighbouring Si", "isotope": "17O", "quadrupole_coupling_size_MHz": 3.08, "highest_NQR_line_MHz": 0.871}, "O2": {"Vzz_1e21_V_per_m2": 5.98, "asymmetry": 0.11, "Vzz_axis": "at 13° to its shortest bond (to Si)", "isotope": "17O", "quadrupole_coupling_size_MHz": 3.7, "highest_NQR_line_MHz": 1.11}, "O3": {"Vzz_1e21_V_per_m2": 7.8, "asymmetry": 0.24, "Vzz_axis": "at 21° to its shortest bond (to Si)", "isotope": "17O", "quadrupole_coupling_size_MHz": 4.83, "highest_NQR_line_MHz": 1.43}}}, "ground_state": {"method": "r²SCAN+U", "program": "our DFT code", "energy_above_hull_meV_per_atom": 0, "magnetic_order": "antiferromagnetic"}, "notes_on_the_results": {"notes": ["By Löwdin's projections, O1's p orbital along the axis of Vzz holds 1.66 electrons, and the two across it 1.78 each on average; O2's p orbital along the axis of Vzz holds 1.65 electrons, and the two across it 1.78 each on average; O3's p orbital along the axis of Vzz holds 1.60 electrons, and the two across it 1.79 each on average. These counts move charge from anions to cations, so they compare only between sites with like neighbours, and to about 0.03 electron. So small an imbalance says little about the gradient."]}, "run_times": {"this_property": ["Our DFT code, r²SCAN+U single point with electric field gradients (40 atoms, 84 k-points, spin-polarised): 23 s on 16 vCPUs (AMD EPYC).", "Our DFT code, r²SCAN+U single point (40 atoms, 84 k-points, spin-polarised): 29 s on 16 vCPUs (AMD EPYC).", "Together these used 14 vCPU-minutes."]}}